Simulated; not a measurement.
{"step": "SiH2N(C(CH3)(NCH(CH3)2))(CH(CH3)2)* → iPr-amd* + SiH2*", "abbreviations": {"iPr-amd": "N,N'-diisopropylacetamidinate, C8H17N2"}, "face": "CoSi₂(110)", "about": "Part of a network of reactions for the thermal atomic layer deposition of CoSi2 on itself. The slab was cut from the crystal at rev-vdW-DF2's lattice (a = 5.349 Å), and is 7.6 Å thick, with its lowest 60% of atoms held and Co and Si outermost. In rev-vdW-DF2 its surface energy is 16% above that of the lowest face that was tried, (111), at chemical potentials midway between those of the film's equilibria with its two neighbouring solids. In rev-vdW-DF2's tests of this slab with Cl, CO and an adatom, a finer k-mesh than the energies' moved an energy of adsorption by up to 0.03 eV (1.8%), a wider cell (where the site was the same) by 0.02 eV (1.3%), and more held layers by 0.03 eV (1.8%), where the percentages are of those energies' mean size.", "method": "Plane-wave PAW DFT in our DFT code. rev-vdW-DF2 made the structures and vibrations, from starts that learned potentials proposed, and r²SCAN+rVV10, optB88-vdW and RPBE are single points on those structures. optB88-vdW is close kin to rev-vdW-DF2, so their agreement shows little, and RPBE has no dispersion, so it binds large fragments too weakly. A star marks what is adsorbed. Each fragment is alone in its cell on a clean face, where a film that grows is crowded and rough. Energies are electronic, with no zero-point energy unless they say so. The slab is Co40Si80, with its lowest 72 atoms held, in a cell of 1.62 nm² by 27.5 Å, with a dipole correction. Its k-mesh is 2×2 shifted for structures and 2×2 shifted for energies, which are extrapolated from a Gaussian smearing of 0.2 eV. Each energy had a search for lower electronic states. rev-vdW-DF2's also tested for a magnet, and the other methods have spin only where it found one. Wavenumbers are with the slab held still, so by the reduced mass the stretch of a bond to one of its atoms is too low, by up to about half where that atom is much the lighter. Reactants and products are each at their lowest found, and apart, from runs that aren't among those timed here. Atoms count as bonded within 1.22 times the sum of their covalent radii plus 0.1 Å, and hollows of different stacking aren't told apart.", "search": "The learned potential PET-MAD began 18 scans and 40 guesses with the bonds half made, and refined the lowest, which it also tried at 24 other places. Another learned potential climbed from 32 copies of the lowest tops. DFT tried 3 of the lowest paths, and a lower one may exist. Moves between sites and conformers are taken to be faster than the step. One calculator jumped between all these structures, which is the likely cause of any warning on its trajectory's energy.", "known_errors": ["Against 15 barriers of small molecules on Ru, Rh, Ir and NiAl, derived from measurements (three are those of functionals that match molecular beams, one of them RPBE), the mean absolute error was 0.41 eV (46% of the mean size) in rev-vdW-DF2, 0.50 (55%) in r²SCAN+rVV10, 0.35 (39%) in optB88-vdW and 0.16 (18%) in RPBE. On average rev-vdW-DF2 put the 7 from the gas 0.56 eV (77%) too low, the 5 splittings on the surface 0.29 eV (31%) too low and the 3 recombinations 0.28 eV (22%) too high. In rev-vdW-DF2, 29 differences between them of over 0.2 eV (0.87 on average) were 58% off, and 86% had the right sign. So rev-vdW-DF2 missed our pass mark (0.2 eV and 25%, with differences under 50% off and 85% right in sign). RPBE met it. Trends between faces are barely tested. No measured case had a halogen, a precursor or a large ligand, or was on Mo or a silicide.", "A random 162 steps were searched again on PET-MAD alone, about three times as hard and from another seed. In rev-vdW-DF2 its top was over 0.1 eV lower (about 14% of a typical barrier) in 24, and that much higher in 11. Only 10 of the lower ones were converged saddles that lead to the products, and those were at most 0.5 eV lower.", "As a test of the program alone, VASP made r²SCAN+rVV10 single points on the same structures for 1099 steps of smaller fragments without spin. Its barriers differed from our DFT code's by a mean 0.004 eV (0.6% of their mean size), and by at most 0.03."], "outcome": "The top is a saddle that was converged on DFT's forces, with a negative curvature along its mode. DFT relaxations from its two sides gave the structures before and after it. Those could stop at 0.05 eV/Å, so either may be a shelf and no true minimum.", "top_above_the_reactants_eV": {"rev-vdW-DF2": 0.52, "r²SCAN+rVV10": 0.59, "optB88-vdW": 0.5, "RPBE": 0.5, "range": "0.09 eV, 17% of their mean size (0.09 eV without RPBE)"}, "reaction_energy_eV": {"rev-vdW-DF2": -0.19, "r²SCAN+rVV10": -0.28, "optB88-vdW": -0.12, "RPBE": -0.42, "range": "0.30 eV, 119% of their mean size (0.16 eV without RPBE)", "signs": "agree"}, "rates": {"about": "By transition-state theory, at kT/h over the highest in free energy of the top and the two sides, with no tunnelling, diffusion or count of equivalent paths. Where two fragments meet, a constant is per site, and is to be multiplied by both coverages. The adsorbate's atoms vibrate harmonically on a rigid slab, with imaginary modes and those under 50 cm⁻¹ raised to that, which understates the entropy of what is loosely bound.", "°C": [200, 300, 400], "forward": {"rev-vdW-DF2_zero_point_change_to_the_top_eV": -0.04, "rev-vdW-DF2_prefactor_over_the_top_at_300_°C_per_s": "9.1e+12", "log10_rate_constant_per_s": {"rev-vdW-DF2": [7.8, 8.7, 9.4], "r²SCAN+rVV10": [7.0, 8.1, 8.8], "optB88-vdW": [7.9, 8.9, 9.5], "RPBE": [7.9, 8.8, 9.5], "range": [0.9, 0.8, 0.7], "range_without_RPBE": [0.9, 0.8, 0.7]}}, "backward": {"rev-vdW-DF2_zero_point_change_to_the_top_eV": 0.03, "rev-vdW-DF2_prefactor_over_the_top_at_300_°C_per_s": "1.7e+12", "log10_rate_constant_per_s": {"rev-vdW-DF2": [4.3, 5.7, 6.7], "r²SCAN+rVV10": [2.7, 4.3, 5.5], "optB88-vdW": [5.3, 6.5, 7.3], "RPBE": [2.0, 3.8, 5.0], "range": [3.3, 2.7, 2.3], "range_without_RPBE": [2.6, 2.2, 1.8]}}}, "in_rev-vdW-DF2": {"apart": {"SiH2N(C(CH3)(NCH(CH3)2))(CH(CH3)2)*": "N to 1 Co and 1 Si; Si to 1 Co and 2 Si", "iPr-amd*": "N to 1 Co; N to 1 Si", "SiH2*": "Si to 1 Co and 2 Si; H to 1 Co"}, "along_the_path": {"before": {"eV_against_the_top_on_the_structures_mesh": -0.05, "parting_N17–Si18_Å": 1.96, "bonded": "N to 1 Si; N to 1 Co; Si to 1 Co and 1 Si"}, "top": {"eV_against_the_top_on_the_structures_mesh": 0.0, "parting_N17–Si18_Å": 2.25, "bonded": "N to 1 Si; N to 1 Co; Si to 1 Co and 1 Si"}, "after": {"eV_against_the_top_on_the_structures_mesh": -0.11, "parting_N17–Si18_Å": 2.76, "bonded": "N to 1 Si; N to 1 Co; Si to 1 Co and 1 Si"}}, "at_the_top": {"bonds_to_the_slab_Å": {"N6–Si(s)": [1.88], "N17–Co(s)": [2.07], "Si18–Si(s)": [2.33], "Si18–Co(s)": [2.33]}, "own_bonds_Å": {"C1–C5": 1.5, "C5–N6": 1.34, "N6–C7": 1.5, "C7–C9": 1.53, "C7–C13": 1.53, "C5–N17": 1.35, "N17–Si18": 2.25, "Si18–H19": 1.49, "Si18–H20": 1.5, "N17–C21": 1.51, "C21–C23": 1.53, "C21–C27": 1.53}, "bader_charge_e": -0.43, "bader_charges_e": {"C1": 0.03, "C5": 0.98, "N6": -1.36, "C7": 0.3, "C9": 0.01, "C13": 0.02, "N17": -1.14, "Si18": 1.56, "C21": 0.29, "C23": 0.02, "C27": 0.01}, "work_function_eV": {"clean": 5.1, "with_it": 3.97}, "d_band_centre_of_the_bonded_atoms_when_clean_eV": -1.15, "largest_move_of_a_slab_atom_Å": 0.31, "wavenumbers_cm-1": "121i 56 66 71 82 119 135 157 159 168 180 195 208 211 228 245 269 285 322 326 336 395 402 423 436 474 477 549 567 589 703 739 769 798 866 892 905 909 914 933 933 988 1009 1017 1101 1103 1112 1117 1144 1154 1283 1293 1307 1335 1346 1352 1358 1371 1376 1400 1417 1420 1428 1429 1434 1439 1444 1448 1454 1462 1474 2093 2143 2893 2909 2919 2939 2942 2953 2978 2988 3000 3004 3008 3013 3021 3024 3031 3057 3134", "structure_Å": "C1 0.00 0.00 4.15; H2 1.02 -0.41 4.18; H3 -0.03 0.90 4.75; H4 -0.67 -0.73 4.60; C5 -0.40 0.27 2.72; N6 -0.72 -0.76 1.93; C7 -0.95 -2.15 2.44; H8 -1.07 -2.73 1.50; C9 0.21 -2.82 3.18; H10 0.14 -3.91 3.01; H11 0.18 -2.66 4.27; H12 1.18 -2.50 2.80; C13 -2.29 -2.27 3.16; H14 -2.30 -1.79 4.15; H15 -3.10 -1.82 2.56; H16 -2.54 -3.34 3.30; N17 -0.51 1.54 2.26; Si18 -2.69 1.96 1.88; H19 -3.12 3.31 2.34; H20 -2.96 1.00 3.00; C21 0.16 2.68 3.00; H22 0.18 3.47 2.23; C23 -0.63 3.28 4.16; H24 -0.76 2.61 5.02; H25 -0.09 4.17 4.52; H26 -1.63 3.62 3.85; C27 1.63 2.41 3.37; H28 2.12 1.77 2.63; H29 1.74 1.96 4.37; H30 2.16 3.37 3.37; Si(s) -1.15 -0.54 0.11; Co(s) -1.01 1.78 0.27; Si(s) -3.32 0.83 -0.06"}}, "notes": ["Whatever has over nine atoms other than H is in a wider cell than the rest. Each energy is taken against its own cell's clean slab."], "run_times": ["a search for a fragment's poses with the learned potential PET-MAD (150 atoms): 1,708 s on 16 vCPUs (AMD EPYC).", "a search for a step's saddles with the learned potential PET-MAD (150 atoms): 2,783 s on 16 vCPUs (Intel Xeon).", "rev-vdW-DF2 search for a saddle and its ends in our DFT code, with the learned potential PET-MAD choosing the steps, 2 runs (150 atoms): 1,199 to 1,396 s each on 16 vCPUs (Intel Xeon).", "rev-vdW-DF2 relaxation of a slab in our DFT code (120 atoms): 55 s on 16 vCPUs (AMD EPYC).", "rev-vdW-DF2 single point on a slab in our DFT code, with a search for lower electronic states, 3 runs (120 to 150 atoms): 70 to 646 s each on 16 vCPUs (AMD EPYC, Intel Xeon).", "r²SCAN+rVV10 single point on a slab in our DFT code, with a search for lower electronic states, 2 runs (120 to 150 atoms): 239 to 464 s each on 16 vCPUs (AMD EPYC, Intel Xeon).", "optB88-vdW single point on a slab in our DFT code, with a search for lower electronic states, 2 runs (120 to 150 atoms): 33 to 194 s each on 16 vCPUs (AMD EPYC, Intel Xeon).", "RPBE single point on a slab in our DFT code, with a search for lower electronic states, 2 runs (120 to 150 atoms): 49 to 160 s each on 16 vCPUs (AMD EPYC, Intel Xeon).", "searches for saddles and their ends with a learned potential, and not DFT (150 atoms): 29 s on one shared H100.", "rev-vdW-DF2 force constants of an adsorbate by finite differences in our DFT code, 5 runs (150 atoms): 1,039 to 3,484 s each on 16 vCPUs (AMD EPYC, Intel Xeon)."]}